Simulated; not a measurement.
{"formula": "HfZrFe2", "space_group": "P4/mmm", "property": "relaxed structure and formation energy", "method": {"name": "r²SCAN", "program": "dft", "known_error": "On magnetic metals in our tests, it missed measured formation enthalpies by 0.08 eV per atom and volumes by 2% on average. Its competing phases and elements may have used any of our builds. Put on one zero, their energies agreed within 0.13 meV per atom in nine of ten, but about one magnetic run in fifty ended in another state."}, "notes": ["A learned potential took the relaxation's first steps, and DFT finished it. No distortion of lower symmetry was looked for, except any that an order of spins or orbitals brings, so the crystal may be unstable against one.", "The values with spin–orbit coupling rest on a further run, with no atom moved and the spins started along c. All the others leave it out.", "The hull is built from a list of measured and predicted phases of these elements, in the same method. Most of those were relaxed by a learned potential and then loosely by DFT, which in a few left the potential's cell as it was.", "In our tests the cohesive energies of 22 transition metals missed by 0.4 eV per atom on average, and a compound carries its elements' errors in proportion.", "The states at the Fermi level are averaged over about 0.1 eV.", "The formation energy is relative to hcp Hf, ω-Zr (lower in r²SCAN than its usual form) and ferromagnetic bcc Fe.", "r²SCAN puts the magnetic metals Cr, Fe and Co too low in energy beside many of their compounds, so one that has been made can seem unstable, most of all where that element is among its competing phases. In our tests, the formation energies of CoSb, Co₂P, Zr₂Co, HfCo₂, FeGe, FeSi and Cr₃Si lay about 0.1 to 0.2 eV per atom above measured ones, but those of Pt's alloys with Cr or Fe (CrPt₃, FePt, FePt₃ and Fe₃Pt) lay about as far below.", "r²SCAN can give a metal moments that are too large, or that the real one lacks, and can choose the wrong order."], "values": {"formation_energy_eV_per_atom": -0.076, "energy_above_hull_meV_per_atom": 116, "cohesive_energy_eV_per_atom": 5.42, "band_gap_eV": 0.0, "states_at_fermi_level_per_eV_per_atom": 0.37, "unenhanced_sommerfeld_coefficient_mJ_per_K2_per_mol_of_atoms": 0.86, "density_g_per_cm3": 10.04, "volume_Å3_per_atom": 15.76, "magnetic_order": "antiferromagnetic", "kind_of_order_is_decided_in_this_method": true, "net_moment_μB_per_formula_unit": 0.0, "formation_energy_with_spin_orbit_eV_per_atom": -0.083, "band_gap_with_spin_orbit_eV": 0.0, "states_at_fermi_level_with_spin_orbit_per_eV_per_atom": 0.37, "dimensions_of_bonding": 3, "is_polar": false, "nearest_neighbours_Å": {"Hf–Fe": 2.73, "Zr–Fe": 2.74}, "neighbours": {"Hf": "8 Fe at 2.73 Å, 2 Zr at 3.13 Å and 4 Hf at 3.17 Å", "Zr": "8 Fe at 2.74 Å, 2 Hf at 3.13 Å and 4 Zr at 3.17 Å", "Fe": "4 Hf at 2.73 Å, 4 Zr at 2.74 Å and 6 Fe (1 at 3.10, 1 at 3.16 and 4 at 3.17 Å)"}, "lowest_mixture_of_other_formulas": [{"formula": "HfFe2", "space_group": "Fd-3m", "share_of_atoms": 0.75, "formation_energy_eV_per_atom": -0.256, "structure_is_from": "the Materials Project"}, {"formula": "Zr", "share_of_atoms": 0.25}], "energy_above_that_mixture_meV_per_atom": 116}, "structure": {"cell": {"a": 3.173, "c": 6.262}, "sites": [["Hf", "1a", 0, 0, 0], ["Zr", "1b", 0, 0, 0.5], ["Fe", "2h", 0.5, 0.5, 0.2476]], "relaxed_in": "r²SCAN", "before_relaxation": {"source": "a calculated one from the Alexandria database", "space_group": "P4/mmm", "cell": {"a": 3.153, "c": 6.314}, "sites": [["Hf", "1a", 0, 0, 0], ["Zr", "1b", 0, 0, 0.5], ["Fe", "2h", 0.5, 0.5, 0.2464]]}}, "notes_on_the_results": {"notes": ["Another structure of this formula, one from the Materials Project in space group Fm-3m, lies 1 meV per atom above the crystal, which counts as a tie, and has nearly the same volume."]}, "run_times": {"relaxation_and_ground_state": ["The learned potential PET-OMat, first guess at the structure, which DFT may not use (4 atoms): 8 s on 4 vCPUs (Intel Xeon).", "r²SCAN single point, 17 runs: from 6 s (4 atoms, 810 k-points, light settings) to 36 s (4 atoms, 576 k-points, spin-polarised, light settings) on 4 vCPUs (Intel Xeon), summing to 6.3 min.", "r²SCAN single point, 3 runs (8 atoms, spin-polarised): from 13 s (400 k-points, light settings) to 47 s (1,728 k-points) on 16 vCPUs (Intel Xeon), summing to 91 s.", "r²SCAN relaxation, 4 runs (4 atoms, spin-polarised): from 21 s to 29 s (both of those: 512 k-points, 6 steps) on 4 vCPUs (Intel Xeon), summing to 1.7 min.", "r²SCAN relaxation, 6 runs (spin-polarised): from 30 s (4 atoms, 3,150 k-points, 6 steps) to 78 s (4 atoms, 3,456 k-points, 6 steps) on 16 vCPUs (Intel Xeon), summing to 4.9 min.", "r²SCAN single point, 3 runs (spin-polarised, light settings): from 60 s (4 atoms, 576 k-points) to 1.7 min (8 atoms, 400 k-points) on 4 vCPUs (Intel Xeon), summing to 4.2 min.", "r²SCAN single point with band energies (4 atoms, 3,456 k-points, bands at 306 k-points, spin-polarised): 40 s on 16 vCPUs (Intel Xeon).", "r²SCAN single point with density of states (4 atoms, 2,250 k-points, spin-polarised): 2.1 min on 4 vCPUs (Intel Xeon).", "r²SCAN+SOC single point with density of states (4 atoms, 2,250 k-points): 51 s on 16 vCPUs (Intel Xeon).", "Together these used 3.1 vCPU-hours."]}}